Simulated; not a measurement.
{"material": "Sb(0001) on Pt₂Si(101) (ThH₂ structure)", "family": "metal films on ceramics with which they would react", "design": {"metal": "Sb(0001)", "substrate": "Pt2Si(101)"}, "interface": "Sb(0001) on Pt₂Si(101) (ThH₂ structure)", "metal_structure": "α-arsenic", "model": "A clean film on a clean face, at 0 K. It is strained to a common cell with at least six of its atoms to a layer, and never to a smaller one or a multiple of that, even where the two lattices match, so it usually meets the face at many different sites. The work of adhesion is the work to part them, or twice the metal's surface energy if that is less. The contact angle follows from it by the Young–Dupré equation.", "method": "r²SCAN+rVV10 with PAW at 450 eV, in the DFT code. The learned potential PET-MAD searched for the face's reconstruction and the film's placing, and DFT relaxed the lowest that it found, with the ceramic's lower half held and the film's outer layers rigid. There is no dipole correction. Each material's crystal and surface energy, and an insulator's band edges, were calculated once beforehand, and aren't among this design's timed runs.", "check_against_measurements": {"summary": "This method failed its check. On 45 pairs that would react, changes in the work of adhesion were 1.3 J/m² from those of liquid drops, mostly read at second hand, where 0.45 was allowed and predicting none gives 0.94. Under half of the large changes had the right sign. The drops' works were divided by 0.78, for temperature. A real drop lies on the products of its reaction, while this film lies on the unreacted crystal. The angle was not scored, and the height and any barrier are unchecked.", "properties": {}}, "work_of_adhesion_J_per_m2": 0.6, "work_to_part_J_per_m2": 1.38, "work_to_part_before_sides_relax_J_per_m2": 1.78, "work_to_part_by_PET_MAD_J_per_m2": 0.93, "given_back_as_sides_relax_J_per_m2": {"film": 0.31, "ceramic": 0.09}, "contact_angle_degrees": 0, "metal_surface_energy_J_per_m2": 0.3, "ceramic_surface_energy_mean_of_both_faces_J_per_m2": 1.71, "first_layer_above_highest_ceramic_atom_angstrom": 2.25, "first_layer_to_nearest_ceramic_atom": {"Sb–Pt": {"least_angstrom": 2.58, "mean_angstrom": 2.66, "film_atoms": 8, "film_atoms_near_the_least": 8, "near_means_within_angstrom": 0.35}, "Sb–Si": {"least_angstrom": 2.94, "mean_angstrom": 3.41, "film_atoms": 8, "film_atoms_near_the_least": 3, "near_means_within_angstrom": 0.35}}, "in_the_top_angstrom_of_a_cell_of_the_bare_face": "1 Pt and 1 Si", "area_angstrom2": 126.0, "film_principal_strains": [0.0327, -0.0594], "angle_as_laid_between_film_shortest_in_plane_bond_and_face_shortest_repeat_degrees": 17.7, "k_mesh": [3, 2, 1], "crystals": ["Pt₂Si is indexed in I4/mmm, with a = 3.935 Å, c = 5.933 Å, as DFT relaxed it. It started from the Crystallography Open Database's entry 1539010, which PET-MAD relaxed first.", "Sb is indexed in R-3m, with a = 4.328 Å, c = 11.344 Å, as DFT relaxed it. It started from the Crystallography Open Database's entry 9009655, which PET-MAD relaxed first."], "structure_relaxed_by_PET_MAD": {"cell_angstrom": [[-10.298, 3.444, 0.0], [-5.71, -10.331, 0.0], [0.0, 0.0, 30.421]], "elements": ["Pt", "Pt", "Pt", "Pt", "Pt", "Pt", "Pt", "Pt", "Pt", "Si", "Si", "Si", "Si", "Si", "Si", "Si", "Si", "Si", "Pt", "Pt", "Pt", "Pt", "Pt", "Pt", "Pt", "Pt", "Pt", "Pt", "Pt", "Pt", "Pt", "Pt", "Pt", "Pt", "Pt", "Pt", "Si", "Si", "Si", "Si", "Si", "Si", "Si", "Si", "Si", "Pt", "Pt", "Pt", "Pt", "Pt", "Pt", "Pt", "Pt", "Pt", "Pt", "Pt", "Pt", "Pt", "Pt", "Pt", "Pt", "Pt", "Pt", "Si", "Si", "Si", "Si", "Si", "Si", "Si", "Si", "Si", "Pt", "Pt", "Pt", "Pt", "Pt", "Pt", "Pt", "Pt", "Pt", "Sb", "Sb", "Sb", "Sb", "Sb", "Sb", "Sb", "Sb", "Sb", "Sb", "Sb", "Sb", "Sb", "Sb", "Sb", "Sb", "Sb", "Sb", "Sb", "Sb", "Sb", "Sb", "Sb", "Sb", "Sb", "Sb", "Sb", "Sb", "Sb", "Sb", "Sb", "Sb", "Sb", "Sb", "Sb", "Sb", "Sb", "Sb", "Sb", "Sb", "Sb", "Sb", "Sb", "Sb", "Sb", "Sb", "Sb", "Sb"], "positions_angstrom": [[-4.472, -4.274, 5.5], [-8.539, -4.274, 5.5], [-12.606, -4.274, 5.5], [-2.569, -0.83, 5.5], [-6.636, -0.83, 5.5], [-10.703, -0.83, 5.5], [-6.375, -7.718, 5.5], [-10.442, -7.718, 5.5], [-8.799, 2.613, 5.5], [-6.475, -5.414, 6.004], [-10.542, -5.414, 6.004], [-14.609, -5.414, 6.004], [-4.572, -1.97, 6.004], [-8.638, -1.97, 6.004], [-12.706, -1.97, 6.004], [-8.378, -8.858, 6.004], [-6.735, 1.473, 6.004], [-10.802, 1.473, 6.004], [-4.374, -6.575, 6.941], [-8.441, -6.575, 6.941], [-12.508, -6.575, 6.941], [-2.471, -3.131, 6.941], [-6.538, -3.131, 6.941], [-10.605, -3.131, 6.941], [-6.277, -10.019, 6.941], [-4.634, 0.312, 6.941], [-8.701, 0.312, 6.941], [-6.407, -5.451, 8.523], [-10.474, -5.451, 8.523], [-14.541, -5.451, 8.523], [-4.504, -2.007, 8.523], [-8.571, -2.007, 8.523], [-12.638, -2.007, 8.523], [-8.31, -8.895, 8.523], [-6.668, 1.436, 8.523], [-10.735, 1.436, 8.523], [-4.328, -6.599, 9.353], [-8.394, -6.599, 9.353], [-12.461, -6.599, 9.353], [-2.424, -3.156, 9.353], [-6.491, -3.156, 9.353], [-10.558, -3.156, 9.353], [-6.231, -10.043, 9.353], [-4.588, 0.288, 9.353], [-8.655, 0.288, 9.353], [-4.415, -4.296, 10.196], [-8.495, -4.286, 10.172], [-12.571, -4.299, 10.187], [-2.519, -0.852, 10.182], [-6.593, -0.86, 10.188], [-10.662, -0.855, 10.169], [-6.337, -7.724, 10.192], [-10.398, -7.732, 10.187], [-8.775, 2.586, 10.182], [-4.329, -6.599, 11.806], [-8.409, -6.563, 11.807], [-12.488, -6.61, 11.788], [-2.381, -3.134, 11.805], [-6.469, -3.19, 11.797], [-10.578, -3.144, 11.793], [-6.239, -10.016, 11.79], [-4.572, 0.283, 11.774], [-8.651, 0.262, 11.791], [-4.393, -4.295, 12.721], [-8.51, -4.31, 12.664], [-12.576, -4.3, 12.698], [-2.485, -0.842, 12.74], [-6.542, -0.9, 12.709], [-10.63, -0.841, 12.673], [-6.333, -7.728, 12.704], [-10.396, -7.748, 12.724], [-8.709, 2.582, 12.665], [-6.386, -5.444, 13.469], [-10.525, -5.434, 13.349], [-14.588, -5.429, 13.455], [-4.474, -2.003, 13.35], [-8.556, -2.03, 13.348], [-12.651, -1.996, 13.392], [-8.327, -8.866, 13.352], [-6.665, 1.406, 13.329], [-10.703, 1.471, 13.389], [-12.542, -9.713, 15.811], [-16.823, -11.753, 15.625], [-17.308, -15.911, 15.792], [-19.93, -9.034, 15.866], [-20.611, -13.413, 15.516], [-15.566, -7.092, 15.48], [-23.623, -10.849, 15.577], [-24.54, -15.163, 15.865], [-14.2, -11.822, 17.069], [-18.193, -13.656, 17.346], [-13.35, -7.468, 17.32], [-21.309, -11.09, 17.339], [-22.12, -15.301, 17.322], [-17.357, -9.33, 17.06], [-25.204, -12.711, 17.296], [-20.478, -6.676, 17.415], [-10.796, -7.692, 19.63], [-14.798, -9.413, 19.63], [-15.652, -13.718, 19.63], [-17.946, -6.831, 19.63], [-18.8, -11.135, 19.63], [-19.654, -15.44, 19.63], [-21.948, -8.552, 19.63], [-22.802, -12.857, 19.63], [-12.415, -9.7, 21.14], [-16.417, -11.422, 21.14], [-17.271, -15.727, 21.14], [-19.565, -8.839, 21.14], [-20.419, -13.144, 21.14], [-15.563, -7.118, 21.14], [-23.567, -10.561, 21.14], [-24.421, -14.866, 21.14], [-14.034, -11.709, 23.411], [-18.036, -13.431, 23.411], [-13.18, -7.404, 23.411], [-21.183, -10.848, 23.411], [-22.037, -15.153, 23.411], [-17.182, -9.126, 23.411], [-25.185, -12.57, 23.411], [-20.33, -6.544, 23.411], [-10.796, -7.692, 24.921], [-14.798, -9.413, 24.921], [-15.652, -13.718, 24.921], [-17.946, -6.831, 24.921], [-18.8, -11.135, 24.921], [-19.654, -15.44, 24.921], [-21.948, -8.552, 24.921], [-22.802, -12.857, 24.921]]}, "structure_relaxed_by_DFT": {"cell_angstrom": [[-10.298, 3.444, 0.0], [-5.71, -10.331, 0.0], [0.0, 0.0, 30.421]], "elements": ["Pt", "Pt", "Pt", "Pt", "Pt", "Pt", "Pt", "Pt", "Pt", "Si", "Si", "Si", "Si", "Si", "Si", "Si", "Si", "Si", "Pt", "Pt", "Pt", "Pt", "Pt", "Pt", "Pt", "Pt", "Pt", "Pt", "Pt", "Pt", "Pt", "Pt", "Pt", "Pt", "Pt", "Pt", "Si", "Si", "Si", "Si", "Si", "Si", "Si", "Si", "Si", "Pt", "Pt", "Pt", "Pt", "Pt", "Pt", "Pt", "Pt", "Pt", "Pt", "Pt", "Pt", "Pt", "Pt", "Pt", "Pt", "Pt", "Pt", "Si", "Si", "Si", "Si", "Si", "Si", "Si", "Si", "Si", "Pt", "Pt", "Pt", "Pt", "Pt", "Pt", "Pt", "Pt", "Pt", "Sb", "Sb", "Sb", "Sb", "Sb", "Sb", "Sb", "Sb", "Sb", "Sb", "Sb", "Sb", "Sb", "Sb", "Sb", "Sb", "Sb", "Sb", "Sb", "Sb", "Sb", "Sb", "Sb", "Sb", "Sb", "Sb", "Sb", "Sb", "Sb", "Sb", "Sb", "Sb", "Sb", "Sb", "Sb", "Sb", "Sb", "Sb", "Sb", "Sb", "Sb", "Sb", "Sb", "Sb", "Sb", "Sb", "Sb", "Sb"], "positions_angstrom": [[-4.472, -4.274, 5.5], [-8.539, -4.274, 5.5], [-12.606, -4.274, 5.5], [-2.569, -0.83, 5.5], [-6.636, -0.83, 5.5], [-10.703, -0.83, 5.5], [-6.375, -7.718, 5.5], [-10.442, -7.718, 5.5], [-8.799, 2.613, 5.5], [-6.475, -5.414, 6.004], [-10.542, -5.414, 6.004], [-14.609, -5.414, 6.004], [-4.572, -1.97, 6.004], [-8.638, -1.97, 6.004], [-12.706, -1.97, 6.004], [-8.378, -8.858, 6.004], [-6.735, 1.473, 6.004], [-10.802, 1.473, 6.004], [-4.374, -6.575, 6.941], [-8.441, -6.575, 6.941], [-12.508, -6.575, 6.941], [-2.471, -3.131, 6.941], [-6.538, -3.131, 6.941], [-10.605, -3.131, 6.941], [-6.277, -10.019, 6.941], [-4.634, 0.312, 6.941], [-8.701, 0.312, 6.941], [-6.407, -5.451, 8.523], [-10.474, -5.451, 8.523], [-14.541, -5.451, 8.523], [-4.504, -2.007, 8.523], [-8.571, -2.007, 8.523], [-12.638, -2.007, 8.523], [-8.31, -8.895, 8.523], [-6.668, 1.436, 8.523], [-10.735, 1.436, 8.523], [-4.328, -6.599, 9.353], [-8.394, -6.599, 9.353], [-12.461, -6.599, 9.353], [-2.424, -3.156, 9.353], [-6.491, -3.156, 9.353], [-10.558, -3.156, 9.353], [-6.231, -10.043, 9.353], [-4.588, 0.288, 9.353], [-8.655, 0.288, 9.353], [-4.402, -4.306, 10.183], [-8.479, -4.302, 10.16], [-12.564, -4.301, 10.174], [-2.505, -0.863, 10.163], [-6.577, -0.866, 10.17], [-10.65, -0.864, 10.152], [-6.325, -7.732, 10.178], [-10.388, -7.753, 10.179], [-8.753, 2.593, 10.14], [-4.301, -6.616, 11.783], [-8.387, -6.594, 11.776], [-12.448, -6.616, 11.761], [-2.361, -3.164, 11.78], [-6.445, -3.195, 11.766], [-10.535, -3.176, 11.754], [-6.201, -10.042, 11.76], [-4.534, 0.24, 11.759], [-8.626, 0.273, 11.737], [-4.366, -4.326, 12.72], [-8.461, -4.312, 12.676], [-12.521, -4.327, 12.692], [-2.452, -0.891, 12.713], [-6.524, -0.918, 12.674], [-10.598, -0.869, 12.645], [-6.292, -7.771, 12.694], [-10.344, -7.772, 12.702], [-8.684, 2.557, 12.596], [-6.368, -5.481, 13.382], [-10.466, -5.463, 13.343], [-14.535, -5.454, 13.417], [-4.452, -2.038, 13.358], [-8.54, -2.01, 13.296], [-12.608, -2.032, 13.354], [-8.283, -8.912, 13.318], [-6.623, 1.403, 13.268], [-10.676, 1.445, 13.355], [-12.322, -9.883, 15.684], [-17.067, -12.083, 15.658], [-17.102, -16.078, 15.794], [-19.861, -9.332, 15.867], [-20.46, -13.791, 15.431], [-15.341, -7.243, 15.332], [-23.344, -11.539, 15.714], [-24.412, -15.522, 15.877], [-14.182, -12.304, 15.943], [-18.216, -13.988, 17.414], [-13.144, -7.67, 17.177], [-21.095, -11.444, 17.44], [-21.968, -15.627, 17.29], [-17.284, -9.624, 17.026], [-25.093, -13.163, 17.365], [-20.381, -6.974, 17.4], [-10.632, -8.028, 19.668], [-14.634, -9.749, 19.668], [-15.488, -14.054, 19.668], [-17.782, -7.167, 19.668], [-18.636, -11.471, 19.668], [-19.49, -15.776, 19.668], [-21.784, -8.888, 19.668], [-22.638, -13.193, 19.668], [-12.251, -10.036, 21.178], [-16.253, -11.758, 21.178], [-17.107, -16.063, 21.178], [-19.401, -9.175, 21.178], [-20.255, -13.48, 21.178], [-15.399, -7.454, 21.178], [-23.403, -10.897, 21.178], [-24.257, -15.202, 21.178], [-13.87, -12.045, 23.449], [-17.872, -13.767, 23.449], [-13.016, -7.741, 23.449], [-21.019, -11.184, 23.449], [-21.873, -15.489, 23.449], [-17.018, -9.462, 23.449], [-25.021, -12.906, 23.449], [-20.166, -6.88, 23.449], [-10.632, -8.028, 24.959], [-14.634, -9.749, 24.959], [-15.488, -14.054, 24.959], [-17.782, -7.167, 24.959], [-18.636, -11.471, 24.959], [-19.49, -15.776, 24.959], [-21.784, -8.888, 24.959], [-22.638, -13.193, 24.959]]}, "work_of_adhesion_is_capped": "The calculated work to part is larger than the metal's own work of cohesion, so the work of adhesion is the latter. The work to part is the interface's, and a margin of under about 0.1 J/m² doesn't settle which would break first.", "notes_on_the_results": {"warnings": ["The ceramic's top, from which the height is taken, is at its highest Pt, and 0.22 Å above the bare face's. Of the atoms in its outer 1 Å, 8 of 9 Pt have risen by 0.10 to 0.22 Å. The rest have kept their heights within 0.1 Å.", "By PET-MAD's energies of known phases, these two would react, by 0.14 eV an atom. This is their contact before any new phase has grown."]}, "run_times": ["search of a film's placings with PET-MAD (129 atoms): 77 s on 16 vCPUs (Intel Xeon).", "r²SCAN+rVV10 relaxation of a slab, 5 runs (48 to 129 atoms): 20 to 1,451 s each on 16 vCPUs (AMD EPYC, Intel Xeon)."]}